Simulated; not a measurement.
{"formula": "MgSiN2", "space_group": "Pna2_1", "property": "phonon-limited carrier mobility", "of": {"carriers": "electrons"}, "method": {"name": "Iterated Boltzmann equation with all phonons and electron–phonon matrix elements in PBEsol at the structure given, dipoles and quadrupoles included, on bands that our own script fitted to HSE06's, without spin–orbit coupling", "program": "ABINIT 10.8.3, and our DFT code for HSE06's bands", "known_error": "It leaves out defects, dopants and two-phonon scattering, and in our tests on ten mobilities it gave 0.7 to 3.2 times the measured value, and typically 1.7 times."}, "notes": ["The conductivity mass is the harmonic mean over three axes.", "Values without an axis are means over directions.", "The acoustic phonons' share is that of the resistivity's mean over directions, on the coarser mesh of wavevectors.", "The remaining notes are on the crystal's structure and ground state.", "The gap in r²SCAN is typically 20 to 30% too narrow, by our tests."], "caution": "The crystal's structure or ground state is in some doubt; see the notes after the results.", "values": {"drift_mobility_300K_cm2_per_V_s": 310, "drift_mobility_by_axis_300K_cm2_per_V_s": {"a": 360, "b": 360, "c": 230}, "weighted_mobility_300K_cm2_per_V_s": 69, "diffusion_coefficient_300K_cm2_per_s": 8.0, "momentum_relaxation_time_300K_fs": 66, "acoustic_branches_share_of_resistance_to_nearest_5_percent": 35, "conductivity_mass_300K_in_electron_masses": 0.37, "conductivity_mass_by_axis_300K_in_electron_masses": {"a": 0.38, "b": 0.36, "c": 0.38}, "density_of_states_mass_of_all_valleys_300K_in_electron_masses": 0.36, "effective_density_of_states_300K_1e19_per_cm3": 0.55, "modelled_seebeck_coefficient_at_1e18_per_cm3_300K_microvolt_per_K": -320, "modelled_highest_power_factor_300K_microwatt_per_cm_K2": 8.5, "electronic_permittivity": 3.9, "static_permittivity": 8.3, "highest_phonon_energy_meV": 129}, "structure": {"cell": {"a": 5.271, "b": 6.454, "c": 4.985}, "sites": [["Mg", "4a", 0.0846, 0.1228, 0], ["Si", "4a", 0.0701, 0.6255, 0.0124], ["N", "4a", 0.0484, 0.5953, 0.3594], ["N", "4a", 0.1094, 0.1557, 0.423]], "relaxed_in": "r²SCAN", "starting_structure": "a calculated one from the Materials Project"}, "measured": ["The measured static permittivity is 9.5, the lower end of a range up to 10, by dielectric measurements, on a dense polycrystal (Lences et al., 2005).", "A static permittivity can change greatly with temperature where a phonon is soft."], "ground_state": {"method": "r²SCAN", "program": "our DFT code", "energy_above_hull_meV_per_atom": 0, "magnetic_order": "none"}, "notes_on_the_results": {"notes": ["The electrons lie in one valley at Γ.", "The permittivities are PBEsol's, with its gap widened by 1.44 eV, as much as HSE06 widens it between PBEsol's edges. 1/ε∞ − 1/ε₀, together with the polar phonons' energy, sets how strongly those of long wavelength scatter. At shorter wavelengths the scattering keeps more of PBEsol's own screening.", "The Seebeck coefficient and the power factor are from a model with these carriers alone, in which the conductivity is a power of the energy, fitted to the Boltzmann equation's solution. The power factor is the highest within the doping that the model covers, at about 7 × 10¹⁸ per cm³. The model leaves out scattering by dopants, screening by their carriers, and phonon drag. In our tests on 19 samples of seven crystals, within the doping that it covers, it gave 0.3 to 1.4 times the measured Seebeck coefficients, and typically 0.8 times. It gave 1.2 to 6 times four measured power factors. Whether a crystal with so wide a gap can be doped that far isn't calculated.", "With PBEsol's own bands (conductivity mass 0.38 mₑ) and electronic permittivity (4.4), the mobility would be about the same. With a third as many wavevectors for the carriers, the mobility is 8% higher, so a finer mesh would probably lower it further. That is for the mean. The coarser mesh gives 390 along a, 390 along b and 250 along c.", "The remaining notes are on the crystal's structure and ground state.", "Learned potentials relaxed some other structures of this formula and put them higher, and DFT didn't calculate them, so one may still be lower."]}, "run_times": {"this_property": ["ABINIT, PBEsol search for band valleys with its ground state (16 atoms): 17 min on 32 vCPUs (AMD EPYC).", "ABINIT, PBEsol DFPT electron–phonon coupling with its ground state and iterative Boltzmann mobilities (16 atoms, 36-point q-mesh, k-meshes up to 42×34×44 near the band edge): 7.6 h on 60 vCPUs (AMD EPYC)."]}}